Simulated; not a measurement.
{"property": "how strain changes a hop's barrier", "host": "bixbyite Sc2O3", "formula": "Sc2O3", "defect": "an interstitial vanadium", "symbol": "V_i", "method": "Plane-wave PAW DFT, in a supercell of 160 sites with one k-point away from Γ, Gaussian smearing of 0.01 eV and no symmetry, at 0 K and without vibrations, dispersion or spin–orbit coupling. The starts are the lowest form and the highest saddle of the lowest path for long-range travel that a search with elastic bands had found in r²SCAN, without strain and with an older build. r²SCAN relaxed the atoms to 0.005 eV/Å without strain, and to 0.01 at each strain of the series. The saddle, to twice those forces, came from a minimum-mode search that tested its curvature and order once but not its ends, and was mostly followed by relaxations across that mode and our own Newton steps along it. HSE06 and PBEsol each moved the atoms again, without strain. Each method has its own lattice and elastic constants, and its cutoff's middle is 570 eV in r²SCAN, 510 eV in HSE06 and 510 eV in PBEsol. Each relaxed cell was searched for lower electronic states, with an open shell's net spin held. A strained one starts from the unstrained structure and magnetic order, so another form may come lower under strain. Dipoles come from the stress less the perfect supercell's, averaged over the defect's own symmetry. Charged formation energies have Kumagai and Oba's correction, with r²SCAN's static permittivity and its slope in the strain. Their dipoles take the band edge's own slope, in place of the program's estimated offset. A barrier is a plain difference of energies.", "known_error": "This kind missed its check against measurements. The main methods missed five measured migration volumes, all small, by 93% of their mean size on average. Only one was in a host with a gap, germanium, where r²SCAN has the right sign but over twice the size. No saddle's anisotropy was checked. A migration volume can depend on the supercell's size, mostly in oxides and Ge. In r²SCAN a larger supercell changed 13 of 77 migration volumes by over 10% and 0.5 Å³, with a median of 19% among those. Ten of them were among the 32 in oxides, and two among the five in Ge.", "definitions": "Strain and stress are positive in tension. The conventional cell's a lies along x and its b in the plane of x and y, and tensors are listed as xx, yy, zz, yz, xz and xy. The elastic dipole is minus the formation energy's slope in the strain, with the atoms' chemical potentials fixed. The relaxation volume is that energy's slope in the pressure, where 1 Å³ is 6.24 meV/GPa. It's the crystal's change of volume at a fixed number of sites. An atom's listed neighbours are only its nearest, and may leave out bonds that are over about a tenth longer. A charged defect's values depend on where its electrons go, and have the Fermi level tied to the valence band's top unless they name the conduction band. Where a strain splits either edge, dipoles and slopes take its mean. The barrier is the saddle's energy over the lowest form's, which needn't lie beside it, and leaves out the defect's formation. The migration dipole is the saddle's less the mean over the lowest form's orientations, and a positive migration volume means that pressure raises the barrier. Under biaxial strain the crystal is a film on the named plane with a free face, and under uniaxial stress a bar along the named direction with free sides, both by linear elasticity. Planes or directions that are alike in r²SCAN are listed apart where another method tells them apart. They may be alike only by chance. Otherwise that method's state has less symmetry, or a slight distortion was averaged away in r²SCAN, and then which of them is singled out is arbitrary. Slopes are for the printed orientation under each equivalent plane or direction. The series takes at each sign the one that lowers the energy most, as if the defect could turn, and does so for the form and the saddle separately, so it gives the easiest copy of this hop, which needn't be enough for long-range travel. The barrier's slopes hold only while a strain splits the lowest form's orientations by less than kT.", "notes": ["Another form lay within 0.15 eV of the lowest, and could fall below it under strain.", "This charge needn't be the stable one at a given Fermi level.", "All the methods share a supercell and k-point that needn't have the host's symmetry. Where an unpaired electron has nearly equal orbitals to choose from, that can pick one or turn the dipole."], "host_crystal": {"space_group": "Ia-3", "a_b_c_Å": {"r²SCAN": [9.834, 9.834, 9.834], "HSE06": [9.825, 9.825, 9.825], "PBEsol": [9.788, 9.788, 9.788]}, "volume_per_atom_Å3": {"r²SCAN": 11.89, "HSE06": 11.85, "PBEsol": 11.72}, "bulk_modulus_GPa": {"r²SCAN": 182, "HSE06": 182, "PBEsol": 179}, "elastic_constants_in_r²SCAN_GPa": {"C11": 288, "C12": 129, "C44": 93}, "band_gap_eV": {"r²SCAN": 4.44, "HSE06": 5.71, "PBEsol": 3.86}, "gap_under_pressure_meV_per_GPa": {"r²SCAN": 8.3, "HSE06": 8.1, "PBEsol": 6.1}}, "lowest_form": {"charge": 2, "net_spin_μB": 3, "structure_in_r²SCAN": {"point_group_within_0.04_Å": "3", "in_words": "One V lies between the sites, with 6 O at 2.08 to 2.14 Å and 4 Sc at 2.54 to 2.57 Å. The host's other largest moves are Sc by 0.39 Å. The largest moments, in μB, are 2.28 on V and 0.10 on Sc.", "nearest_atoms_Å": ["V 0.00 0.00 0.00", "O 0.09 -2.07 -0.04", "O -2.07 0.04 -0.09", "O 0.04 0.09 2.07", "O 2.12 -0.26 -0.05", "O -0.26 0.05 -2.12", "O 0.05 2.12 0.26", "Sc -1.47 -1.47 1.47", "Sc 1.33 -1.37 -1.72", "Sc -1.37 1.72 -1.33", "Sc 1.72 1.33 1.37"]}, "Bader_charges_and_volumes_in_r²SCAN": "V +1.49 e and 8.7 Å³; the perfect host's O -1.40 e and 14.1 Å³; the perfect host's Sc +2.10 e and 8.6 Å³", "elastic_dipole_eV": {"r²SCAN": [8.4, 8.4, 8.4, -0.3, -0.3, 0.3], "HSE06": [8.4, 8.4, 8.4, -0.4, -0.4, 0.4], "PBEsol": [7.9, 7.9, 7.9, -0.3, -0.3, 0.3]}, "relaxation_volume_Å3": {"r²SCAN": 7.4, "HSE06": 7.4, "PBEsol": 7.0}, "relaxation_volume_with_the_Fermi_level_at_the_conduction_band_Å3": {"r²SCAN": 10.0, "HSE06": 10.0, "PBEsol": 9.0}}, "saddle": {"charge": 2, "net_spin_μB": 3, "structure_in_r²SCAN": {"point_group_within_0.04_Å": "1", "in_words": "One V lies between the sites, with 4 O at 1.92 to 2.10 Å and 3 Sc at 2.65 to 2.74 Å. One Sc lies between the sites, with 4 O at 1.97 to 2.09 Å, 1 O at 2.46 Å and 1 V at 2.69 Å. A site of Sc, which in the perfect crystal has 6 neighbours at a mean 2.12 Å, is empty, with 2 O at 1.71 to 1.79 Å and 4 O at 2.37 to 2.55 Å from its middle. The host's other largest moves are O by 0.44 Å, O by 0.41 Å, O by 0.36 Å and O by 0.35 Å. The largest moments, in μB, are 2.31 on V and 0.10 on Sc.", "nearest_atoms_Å": ["V 1.39 -0.25 0.30", "Sc -1.16 0.30 -0.35", "O -0.97 -1.12 1.16", "O 0.55 1.07 -1.11", "O 1.38 1.18 1.59", "O -1.79 -1.20 -1.46", "O 1.11 -1.65 -1.08", "O -1.60 1.54 1.15", "O 3.04 -1.00 1.30", "O -3.42 0.87 -1.14", "Sc 2.27 -0.20 -2.19", "Sc 2.60 -2.68 -0.03"]}, "Bader_charges_and_volumes_in_r²SCAN": "V +1.47 e and 9.9 Å³; Sc +1.96 e and 9.0 Å³", "elastic_dipole_eV": {"r²SCAN": [1.7, 18.0, 22.6, 8.4, 2.2, -4.9], "HSE06": [1.7, 18.4, 23.2, 8.4, 2.1, -5.5], "PBEsol": [2.3, 16.9, 20.7, 7.7, 2.0, -4.1]}, "relaxation_volume_Å3": {"r²SCAN": 12.4, "HSE06": 12.7, "PBEsol": 11.9}, "relaxation_volume_with_the_Fermi_level_at_the_conduction_band_Å3": {"r²SCAN": 15.0, "HSE06": 15.3, "PBEsol": 13.8}}, "hop": {"largest_moves_between_its_ends": "V by (-1.2, -1.2, 1.4) Å", "barrier_eV": {"r²SCAN": 2.34, "HSE06": 2.29, "PBEsol": 2.25}, "migration_dipole_eV": {"r²SCAN": [-6.8, 9.5, 14.2, 8.4, 2.2, -4.9], "HSE06": [-6.8, 9.9, 14.8, 8.4, 2.1, -5.5], "PBEsol": [-5.6, 9.0, 12.8, 7.7, 2.0, -4.1]}, "migration_volume_Å3": {"r²SCAN": 5.0, "HSE06": 5.2, "PBEsol": 4.8}, "slopes_of_the_barrier": {"meV_per_%_of_biaxial_strain": {"(0 0 1)": {"r²SCAN": 100, "HSE06": 98, "PBEsol": 84}, "(0 1 0)": {"r²SCAN": 12, "HSE06": 7, "PBEsol": 11}, "(1 0 0)": {"r²SCAN": -298, "HSE06": -306, "PBEsol": -270}}, "meV_per_%_of_strain_under_uniaxial_stress": {"[1 1 0]": {"r²SCAN": 99, "HSE06": 105, "PBEsol": 82}, "[1 -1 0]": {"r²SCAN": -23, "HSE06": -31, "PBEsol": -19}, "[1 0 -1]": {"r²SCAN": 31, "HSE06": 28, "PBEsol": 29}, "[1 0 1]": {"r²SCAN": -22, "HSE06": -23, "PBEsol": -21}, "[0 1 -1]": {"r²SCAN": -10, "HSE06": -12, "PBEsol": -7}, "[0 1 1]": {"r²SCAN": -217, "HSE06": -221, "PBEsol": -198}}}, "classical_rates_with_an_assumed_prefactor_of_1e13_per_s": {"at_400_°C": {"log10_of_hops_per_s": {"r²SCAN": -4.5, "HSE06": -4.2, "PBEsol": -3.8}, "factor_at_1_GPa_of_pressure": {"r²SCAN": 0.59, "HSE06": 0.57, "PBEsol": 0.59}, "range_of_the_methods_in_decades": 0.7}}}, "agreement_of_the_methods": "Each of the defect's volumes and slopes has 3 methods. Of the 14 that aren't close to zero, they agree on every sign, and their range is a median 11% of the largest size.", "series_in_r²SCAN": {"hydrostatic_pressure": {"volume_change_%": [-1.5, 0.0, 1.5], "pressure_GPa": [2.83, 0.0, -2.64], "lowest_form": {"mean_distance_from_V_to_its_6_nearest_O_Å": [2.1, 2.109, 2.117]}, "saddle": {"mean_distance_from_V_to_its_4_nearest_O_Å": [2.014, 2.021, 2.029]}, "barrier_eV": [2.422, 2.338, 2.253]}, "biaxial_strain_on_(0 0 1)_unless_another_is_named": {"strain_%": [-2.0, -1.0, 0.0, 1.0, 2.0], "stress_GPa": [-6.42, -3.11, 0.0, 2.92, 5.64], "volume_change_per_unit_strain": 1.1, "lowest_form": {"mean_distance_from_V_to_its_6_nearest_O_Å": [2.096, 2.103, 2.109, 2.115, 2.121]}, "saddle": {"plane": ["(0 0 1)", "(0 0 1)", null, "(1 0 0)", "(1 0 0)"], "mean_distance_from_V_to_its_4_nearest_O_Å": [2.016, 2.021, 2.021, 2.034, 2.047]}, "barrier_eV": [2.117, 2.232, 2.338, 2.028, 1.7]}, "uniaxial_stress_along_[1 1 0]_unless_another_is_named": {"strain_%": [-1.0, 0.0, 1.0], "stress_GPa": [-2.34, 0.0, 2.25], "volume_change_per_unit_strain": 0.42, "lowest_form": {"direction": ["[1 -1 0]", null, "[1 1 0]"], "mean_distance_from_V_to_its_6_nearest_O_Å": [2.106, 2.109, 2.111]}, "saddle": {"direction": ["[1 1 0]", null, "[0 1 1]"], "mean_distance_from_V_to_its_4_nearest_O_Å": [2.026, 2.021, 2.027]}, "barrier_eV": [2.235, 2.338, 2.121]}}, "run_times": ["r²SCAN relaxation and search for lower states of the perfect supercell, in the DFT code (160 atoms): 311 s on 8 vCPUs (AMD EPYC).", "r²SCAN relaxation and search for lower states, in the DFT code (161 atoms): 390 s on 8 vCPUs (AMD EPYC 9755).", "r²SCAN relaxations and searches for lower states under strain of the perfect supercell, in the DFT code, 6 runs (160 atoms): 551 to 1,121 s each on 8 vCPUs (AMD EPYC).", "r²SCAN relaxations and searches for lower states under strain, in the DFT code (161 atoms): 4,428 s on 8 vCPUs (AMD EPYC 9755).", "r²SCAN saddle search and search for lower states, in the DFT code (161 atoms): 3,349 s on 8 vCPUs (AMD EPYC 9755).", "r²SCAN saddle searches and searches for lower states under strain, in the DFT code (161 atoms): 5,653 s on 8 vCPUs (AMD EPYC 9755).", "HSE06 relaxation and search for lower states of the perfect supercell, in the DFT code (160 atoms): 33 s on one H200.", "HSE06 relaxation and search for lower states, in the DFT code (161 atoms): 34 s on one H100.", "HSE06 saddle search and search for lower states, in the DFT code (161 atoms): 49 s on one H100.", "PBEsol relaxation and search for lower states of the perfect supercell, in the DFT code (160 atoms): 114 s on 8 vCPUs (AMD EPYC).", "PBEsol relaxation and search for lower states, in the DFT code (161 atoms): 239 s on 8 vCPUs (AMD EPYC 9755).", "PBEsol saddle search and search for lower states, in the DFT code (161 atoms): 724 s on 8 vCPUs (AMD EPYC 9755)."]}